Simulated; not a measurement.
{"formula": "BaMg2Ag2Sn2", "space_group": "R-3m", "property": "band gap", "method": {"name": "HSE06, without phonons or spin–orbit coupling", "program": "dft", "known_error": "In our tests HSE06 closed several narrow gaps, of up to 0.3 eV, and an optical one of 0.75 eV. A zero can also be false where the real crystal has a lower symmetry."}, "values": {"band_gap_eV": 0.0, "band_gap_with_spin_orbit_eV": null}, "structure": {"cell": {"a": 4.763, "c": 27.436}, "sites": [["Ba", "3a", 0, 0, 0], ["Mg", "6c", 0, 0, 0.1383], ["Ag", "6c", 0, 0, 0.4419], ["Sn", "6c", 0, 0, 0.2484]], "relaxed_in": "r²SCAN", "starting_structure": "a calculated one from the Alexandria database"}, "ground_state": {"method": "r²SCAN", "program": "dft", "energy_above_hull_meV_per_atom": 11, "band_gap_eV": 0.0, "band_gap_with_spin_orbit_eV": 0.0, "magnetic_order": "none"}, "notes_on_the_results": {"notes": ["HSE06 with spin–orbit coupling wasn't run, since so plain a metal would have no gap with it either."]}, "run_times": {"this_property": ["HSE06 single point with band energies (7 atoms, 100 k-points, bands at 4 k-points): 26 s on 16 vCPUs (AMD EPYC)."]}}